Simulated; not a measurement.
{"material": "PtSSe (Se–Pt–S from the bottom) on SnS₂, parallel", "series": ["One layer on SnS₂, parallel, on a common lattice: the upper layer changes", "PtSSe (Se–Pt–S from the bottom) on one layer, parallel, on a common lattice: the lower layer changes"], "method": "Plane-wave PAW DFT in VASP, with static nuclei and a dipole correction, for a free-standing stack. It's relaxed in r²SCAN+rVV10 at 400 eV and 12×12 k-points, and again in each of rev-vdW-DF2, optB86b-vdW and LDA, on that method's own lattice. The layers are strained to one lattice, at which their tensions cancel, so there is no moiré. HSE06-D3(BJ) gives single points on the r²SCAN+rVV10 structures, at 350 eV and 9×9 k-points. Levels are generalised Kohn–Sham ones, on the mesh and the lines of symmetry, or for HSE06 on its mesh and at the main method's edges and valleys. Spin–orbit coupling is left out unless it's named, and starts with spin were tried in r²SCAN+rVV10. Each layer's type of structure is assumed, and it may never have been made in that form. The whole upper layer is shifted along the cell's long diagonal, and at each shift only its mean place in the plane is held. Each stacking keeps its symmetry, which in the hollows is threefold. Barriers and stresses are read from a Fourier series through those energies and slopes. Real bilayers switch by moving their walls, so the barrier gives no coercive field. The FFT grids are set by hand, so that compared runs share them, and VASP warns wherever one is under its accurate size.", "definitions": "In the eclipsed stacking the facing anions lie over each other, and the hollow ones are a third and two thirds of the cell's long diagonal from it. A stacking's letters are its planes' sites from the bottom, with capitals for the anions and a space between layers. Two layers are parallel if the sites run the same way from the first plane of each to its second. The binding energy is against the layers alone on the same lattice, per area of one interface, and a spacing is between the facing planes of atoms. The potential's step is the electrostatic potential in the vacuum above less that below, and so is positive where the dipole points up. An electron's vacuum level is that much higher below than above. The polarisation is the dipole per area, which is ε₀ times the step. The moved electrons are those that cross the middle of a gap as the layers are put together.", "known_errors": ["Against measurements, r²SCAN+rVV10's mean absolute error, as a share of their mean, is 16% for the steps of BN's and four dichalcogenides' parallel stacks of 2 to 6 layers (chiefly Wang et al., arXiv:2108.07659, and Cao et al., arXiv:2407.20303; 14 values, mostly too low; 18% in changes between like cases, with 13 of 16 the right way; mark met); 2.8% for a BN bilayer's steps up to 1.7 GPa (arXiv:2609.30491; 5 values, mostly too high; 13% in changes between like cases, with 10 of 10 the right way; mark met); 6% for the splittings at K between the layers of WSe₂ (2 values; 36% in changes between like cases, with 1 of 1 the right way; mark met); 7% for bilayers' shear modes (10 values, mostly too low; 29% in changes between like cases, with 4 of 4 the right way; mark met); 6% for their breathing modes (7 values, mostly too low; 48% in changes between like cases, with 5 of 5 the right way; mark met); 51% for a shear wall's width in WS₂ (Weston et al., arXiv:1911.12664, who don't define it; 1 value, too high; mark missed); 0.3% for hexagonal layers' lattice constants, against their bulk crystals' (11 values, mostly too high; 2.2% in changes between like cases, with 53 of 53 the right way; mark met); 1.6% for the distances between layers' middles, against their bulk crystals' (13 values, mostly too high; 3.4% in changes between like cases, with 67 of 67 the right way; mark met). The marks are our own, and were set beforehand.", "Barriers and binding energies weren't checked against measurements. In an early sample of these bilayers, the bridge's energy differs from the RPA's by 6% (40 cases, and 30% at worst) in r²SCAN+rVV10, and by 77% (40 cases, mostly above, and 124% at worst) in HSE06-D3(BJ). Neither the RPA nor HSE06-D3(BJ) has its own spacings, on which that energy depends steeply.", "The LDA has no long-range dispersion. Its binding energies in an early sample of bilayers differ from r²SCAN+rVV10's by 34% (144 cases, mostly below, and 50% at worst).", "In an early sample, Quantum ESPRESSO differs from VASP by 7% (47 cases, mostly below, and at worst −9.9 against +1.9 mV) in the step, and 11% (56 cases, mostly below, and 18% at worst) in the bridge's energy. Each such percentage is the sum of the differences' sizes over the sum of the values'. A later case can differ by more than the sample's worst.", "A Janus layer's own step differs between the codes through Quantum ESPRESSO's potentials, which were made for PBE. In one MoSSe layer its step is 11% under VASP's with PseudoDojo's and 5% over with SG15's, while harder potentials move VASP's by under 2%.", "Band edges and gaps weren't checked against measurements. These methods' gaps, HSE06's included, are usually under a free layer's quasiparticle gap."], "layers_from_the_bottom": [{"layer": "SnS₂", "structure": "octahedral (T)", "r²SCAN+rVV10": {"own_lattice_constant_A": 3.655, "strain_percent": -0.69, "size_of_its_own_step_V": 0.0}}, {"layer": "PtSSe (Se–Pt–S from the bottom)", "structure": "octahedral (T)", "r²SCAN+rVV10": {"own_lattice_constant_A": 3.607, "strain_percent": 0.65, "size_of_its_own_step_V": 0.736}}], "symmetry": "The two hollow stackings aren't related by symmetry, so they can differ in energy, and their dipoles needn't be opposite.", "lattice_constant_A": {"r²SCAN+rVV10": 3.63, "rev-vdW-DF2": 3.651, "optB86b-vdW": 3.646, "LDA": 3.607}, "binding_energy_in_the_lower_hollow_meV_per_A2": {"r²SCAN+rVV10": 17.37, "LDA": 12.87}, "stackings": {"first hollow": {"sites": "AbC AbC", "spacing_A": {"r²SCAN+rVV10": 3.09, "rev-vdW-DF2": 2.892, "optB86b-vdW": 2.91, "LDA": 2.681}, "potential's_step_mV": {"r²SCAN+rVV10": -808.5, "rev-vdW-DF2": -732.2, "optB86b-vdW": -739.4, "LDA": -723.2, "HSE06-D3(BJ)": -850.8}, "upward_force_left_on_the_upper_layer_eV_per_A_per_cell": {"HSE06-D3(BJ)": -0.113}, "electrons_moved_up_1e12_per_cm2": {"r²SCAN+rVV10": [1.38]}, "shear_mode_of_rigid_layers_per_cm": {"r²SCAN+rVV10": 16.7, "rev-vdW-DF2": 19.9, "optB86b-vdW": 19.5, "LDA": 24.2}, "breathing_mode_of_rigid_layers_per_cm": {"r²SCAN+rVV10": 26.9, "rev-vdW-DF2": 27.2, "optB86b-vdW": 27.1, "LDA": 28.4}, "gap_eV": {"r²SCAN+rVV10": 0.713, "optB86b-vdW": 0.406, "LDA": 0.383, "HSE06": 1.186}, "valence_and_conduction_edges_against_the_vacuum_above_eV": {"r²SCAN+rVV10": [-6.653, -5.941], "optB86b-vdW": [-6.5, -6.093], "LDA": [-6.461, -6.078], "HSE06": [-6.949, -5.763]}, "their_places": {"r²SCAN+rVV10": ["0.41 of the way from Γ to K, with 2% and 98% on the layers from the bottom", "M, with 96% and 4% on the layers from the bottom"], "rev-vdW-DF2 with spin–orbit coupling": ["0.41 of the way from Γ to K, with 2% and 98% on the layers from the bottom", "M, with 92% and 8% on the layers from the bottom"], "HSE06": ["0.41 of the way from Γ to K, with 3% and 97% on the layers from the bottom", "M, with 96% and 4% on the layers from the bottom"]}}, "second hollow": {"sites": "AbC BcA", "energy_over_the_first_hollow_meV_per_cell": {"r²SCAN+rVV10": -8.58, "optB86b-vdW": -3.88, "LDA": -5.86, "HSE06-D3(BJ)": -3.67}, "spacing_A": {"r²SCAN+rVV10": 3.09, "rev-vdW-DF2": 2.953, "optB86b-vdW": 2.962, "LDA": 2.799}, "potential's_step_mV": {"r²SCAN+rVV10": -726.4, "rev-vdW-DF2": -650.3, "optB86b-vdW": -658.2, "LDA": -623.3, "HSE06-D3(BJ)": -773.8}, "upward_force_left_on_the_upper_layer_eV_per_A_per_cell": {"HSE06-D3(BJ)": -0.112}, "electrons_moved_up_1e12_per_cm2": {"r²SCAN+rVV10": [-1.15]}, "shear_mode_of_rigid_layers_per_cm": {"r²SCAN+rVV10": 17.8, "rev-vdW-DF2": 18.8, "optB86b-vdW": 18.7, "LDA": 21.2}, "breathing_mode_of_rigid_layers_per_cm": {"r²SCAN+rVV10": 30.0, "rev-vdW-DF2": 31.3, "optB86b-vdW": 31.1, "LDA": 34.6}, "gap_eV": {"r²SCAN+rVV10": 0.783, "rev-vdW-DF2": 0.455, "optB86b-vdW": 0.471, "LDA": 0.455, "HSE06": 1.26}, "valence_and_conduction_edges_against_the_vacuum_above_eV": {"r²SCAN+rVV10": [-6.652, -5.869], "rev-vdW-DF2": [-6.54, -6.085], "optB86b-vdW": [-6.501, -6.03], "LDA": [-6.475, -6.02], "HSE06": [-6.951, -5.691]}, "their_places": {"r²SCAN+rVV10": ["0.41 of the way from Γ to K, with 2% and 98% on the layers from the bottom", "M, with 98% and 2% on the layers from the bottom"], "rev-vdW-DF2 with spin–orbit coupling": ["0.41 of the way from Γ to K, with 1% and 99% on the layers from the bottom", "M, with 96% and 4% on the layers from the bottom"], "HSE06": ["0.41 of the way from Γ to K, with 3% and 97% on the layers from the bottom", "M, with 98% and 2% on the layers from the bottom"]}}, "bridge": {"sites": "midway between the hollows", "energy_over_the_first_hollow_meV_per_cell": {"r²SCAN+rVV10": 12.87, "LDA": 22.92, "HSE06-D3(BJ)": 27.31}, "spacing_A": {"r²SCAN+rVV10": 3.222, "LDA": 2.933}, "potential's_step_mV": {"r²SCAN+rVV10": -770.8, "LDA": -684.6, "HSE06-D3(BJ)": -813.6}, "upward_force_left_on_the_upper_layer_eV_per_A_per_cell": {"HSE06-D3(BJ)": -0.106}}, "eclipsed": {"sites": "AbC CaB", "energy_over_the_first_hollow_meV_per_cell": {"r²SCAN+rVV10": 73.59, "optB86b-vdW": 87.12, "LDA": 87.73, "HSE06-D3(BJ)": 132.75}, "spacing_A": {"r²SCAN+rVV10": 3.813, "rev-vdW-DF2": 3.715, "optB86b-vdW": 3.71, "LDA": 3.666}, "potential's_step_mV": {"r²SCAN+rVV10": -778.9, "rev-vdW-DF2": -762.8, "optB86b-vdW": -769.8, "LDA": -739.1, "HSE06-D3(BJ)": -813.5}, "upward_force_left_on_the_upper_layer_eV_per_A_per_cell": {"HSE06-D3(BJ)": -0.086}}}, "sliding_between_the_hollows": {"change_in_the_step_from_the_first_to_the_second_mV": {"r²SCAN+rVV10": 82.0, "rev-vdW-DF2": 81.9, "optB86b-vdW": 81.2, "LDA": 99.9, "HSE06-D3(BJ)": 76.9}, "half_the_change_in_polarisation_pC_per_m": {"r²SCAN+rVV10": 0.363, "rev-vdW-DF2": 0.362, "optB86b-vdW": 0.359, "LDA": 0.442, "HSE06-D3(BJ)": 0.341}, "methods_agree_on_that_change's_sign": "yes", "methods_agree_on_the_lower_hollow": "yes", "barrier_from_the_lower_hollow_meV_per_cell": {"r²SCAN+rVV10": 21.77, "LDA": 29.21}, "barrier_from_the_lower_hollow_meV_per_A2": {"r²SCAN+rVV10": 1.908, "LDA": 2.592}, "barrier_from_the_higher_hollow_meV_per_cell": {"r²SCAN+rVV10": 13.19, "LDA": 23.36}, "largest_shear_stress_out_of_the_lower_hollow_MPa": {"r²SCAN+rVV10": 421.0, "optB86b-vdW": 446.0, "LDA": 574.0}}, "r²SCAN+rVV10_along_the_long_diagonal": {"shift_from_the_eclipsed_stacking_A": [0.0, 1.048, 2.096, 2.62, 3.143, 3.667, 4.191, 5.239], "energy_meV_per_cell": [73.59, 47.22, 0.0, 8.59, 12.87, 2.61, -8.58, 45.45], "spacing_A": [3.813, 3.528, 3.09, 3.168, 3.222, 3.161, 3.09, 3.516], "potential's_step_mV": [-778.9, -783.3, -808.5, -795.6, -770.8, -742.3, -726.4, -769.6]}, "r²SCAN+rVV10_structure_in_the_second_hollow": {"cell_A": [[3.1435, -1.8149, 0.0], [3.1435, 1.8149, 0.0], [0.0, 0.0, 23.0]], "fractional_positions": {"S": "0.0000 0.0000 0.3131; 0.6667 0.6667 0.4416; 0.0000 0.0000 0.6868", "Sn": "0.3333 0.3333 0.3773", "Se": "0.3333 0.3333 0.5759", "Pt": "0.6667 0.6667 0.6340"}}, "run_times": ["r²SCAN+rVV10 relaxation in VASP, 15 runs (3 to 6 atoms): 53 to 510 s each on 8 vCPUs (AMD EPYC, Intel Xeon).", "r²SCAN+rVV10 relaxation in VASP, 6 runs (6 atoms): 245 to 847 s each on 16 vCPUs (AMD EPYC, Intel Xeon).", "r²SCAN+rVV10 single point and bands in VASP, 2 runs (6 atoms): 133 to 373 s each on 16 vCPUs (AMD EPYC).", "r²SCAN+rVV10 single points in VASP, 2 runs (6 atoms): 538 to 596 s each on 8 vCPUs (AMD EPYC).", "rev-vdW-DF2 relaxation in VASP, 18 runs (3 to 6 atoms): 47 to 379 s each on 8 vCPUs (AMD EPYC, Intel Xeon).", "rev-vdW-DF2 single point and bands in VASP, 2 runs (6 atoms): 83 to 99 s each on 8 vCPUs (AMD EPYC).", "rev-vdW-DF2 single point and bands with spin–orbit coupling in VASP, 2 runs (6 atoms): 347 to 402 s each on 16 vCPUs (AMD EPYC, Intel Xeon).", "rev-vdW-DF2 single points in VASP, 2 runs (6 atoms): 244 to 282 s each on 8 vCPUs (AMD EPYC, Intel Xeon).", "optB86b-vdW relaxation in VASP, 18 runs (3 to 6 atoms): 34 to 357 s each on 8 vCPUs (AMD EPYC, Intel Xeon).", "optB86b-vdW single point and bands in VASP, 2 runs (6 atoms): 107 to 172 s each on 8 vCPUs (AMD EPYC).", "optB86b-vdW single points in VASP, 2 runs (6 atoms): 263 to 273 s each on 8 vCPUs (AMD EPYC).", "LDA relaxation in VASP, 18 runs (3 to 6 atoms): 21 to 394 s each on 8 vCPUs (AMD EPYC, Intel Xeon).", "LDA single point and bands in VASP, 2 runs (6 atoms): 86 to 134 s each on 8 vCPUs (AMD EPYC).", "LDA single points in VASP, 2 runs (6 atoms): 195 to 246 s each on 8 vCPUs (AMD EPYC).", "HSE06-D3(BJ) single point in VASP, 4 runs (6 atoms): 496 to 1,604 s each on 32 vCPUs (AMD EPYC, Intel Xeon).", "r²SCAN+rVV10 single points with spin in VASP, 2 runs (6 atoms): 251 to 291 s each on 8 vCPUs (AMD EPYC).", "r²SCAN+rVV10 single points of the layers, together and alone, in VASP, 2 runs (6 atoms): 238 to 338 s each on 8 vCPUs (AMD EPYC)."]}